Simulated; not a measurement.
{"material": "amorphous Si₀.₇Tm₀.₃O₁.₈₅ on GaN", "family": "amorphous insulators on GaN and silicon carbide", "design": {"channel": "GaN", "host": "Si", "guest": "Tm", "share": 0.3, "nitrogen": 0}, "what": "one cell of amorphous Si₀.₇Tm₀.₃O₁.₈₅", "formula": "Tm12O74Si28", "method": "Quenched from the melt with the learned potential PET-MAD, which also gave the vibrations, and relaxed with its cell in r²SCAN (our DFT code). The gap with vibrations is from one snapshot, so its difference from the gap at rest is noisy. A gap is at Γ. It passes over one filled level for every 20 anions, and up to as many empty ones that are spread over fewer than ten atoms. The optical permittivity is from r²SCAN in VASP.", "check_against_measurements": {"summary": "Barriers for holes were compared with 18 photoemission values from three groups, mostly of simple oxides on GaN. A change of insulator within one group's values was 0.63 eV off, against 1.03 eV for predicting no change, but among the metal oxides alone it was hardly better than predicting no change. Barriers for electrons failed the same check (1.6 eV off, no better than no change), and oxynitrides, the interface's own dipole and the other properties are unchecked.", "properties": {"barrier for holes": {"bar": "missed, with an error in a change of 0.63 eV, where 0.5 was allowed and predicting no change gives 1.03", "least_change_taken_as_resolved": "0.65 eV"}}, "failed": {"barrier for electrons": "an error in a change of 1.63 eV, against a bar of 0.50 and 1.60 for predicting no change"}}, "known_limit": "Against 12 measured cases on GaN and SiC, ten of this method's conduction edges were within about 0.8 eV, as often high as low. MgO's was about 3 eV too low, and that of an oxide of Al and Ti 1.5 eV too high. So a change in the barrier for electrons between insulators was no better than predicting none. Where our DFT code holds a lanthanide's 4f shell in the core, it uses pslibrary's PAW files with an added f projector. That projector was set by agreement with VASP, so a repeat in VASP isn't wholly independent.", "caveats": ["The learned potential treated Tm as Lu. DFT has Tm with its 4f shell in the core, so the edges leave out any 4f levels.", "By our own rule, a cell is partly crystallised if its cations' strongest Bragg peak is over half a perfect crystal's. Glassy ones have 0.15 to 0.4 of it, and some lie between.", "The hybrid's gaps of these glasses can miss those of real films by about 2 eV either way. Silica's is 9.9 eV against a measured 8.9 (Afanas'ev and Stesmans, 2000), and MgO's barriers on GaN are 2.3 eV for holes and 0.1 for electrons, against a measured 1.2 and 2.8 (Supardan and colleagues, 2019)."], "quench_ps": 13.8, "partly_crystallised": false, "density_g_cm3": 4.102, "optical_permittivity_zz": 2.558, "gap_ev": {"r2scan": 5.12, "hse06": 6.226, "dielectric_dependent_pbe0": 8.392, "dielectric_dependent_pbe0_with_vibrations": 8.142}, "cations": {"Si": {"anions_around": 4.0, "median_bond_angstrom": 1.621}, "Tm": {"anions_around": 6.417, "median_bond_angstrom": 2.281}}, "largest_force_left_ev_angstrom": 0.016, "structure_from_learned_potential": {"lattice_angstrom": [[11.762, 0.0, 0.0], [0.0, 11.762, 0.0], [0.0, 0.0, 11.762]], "sites_fractional": [["Tm", 0.7562, 0.0279, 0.6513], ["Si", 0.1522, 0.7721, 0.2484], ["Si", 0.9956, 0.1258, 0.0789], ["Si", 0.9946, 0.3943, 0.29], ["Si", 0.9072, 0.8307, 0.5088], ["O", 0.558, 0.4752, 0.5019], ["O", 0.754, 0.5594, 0.1806], ["O", 0.7537, 0.1942, 0.7083], ["Si", 0.6932, 0.4732, 0.0852], ["O", 0.5871, 0.6546, 0.8372], ["O", 0.9299, 0.6957, 0.4818], ["O", 0.2975, 0.2753, 0.4481], ["Si", 0.2559, 0.695, 0.4628], ["O", 0.9501, 0.0499, 0.7022], ["O", 0.3448, 0.0724, 0.6984], ["O", 0.1689, 0.4018, 0.9808], ["O", 0.4564, 0.1567, 0.1773], ["O", 0.2783, 0.7571, 0.582], ["O", 0.9606, 0.4545, 0.9501], ["Si", 0.2054, 0.716, 0.0131], ["O", 0.7589, 0.3723, 0.5706], ["Tm", 0.2955, 0.9371, 0.8359], ["Si", 0.0171, 0.6265, 0.403], ["Si", 0.2356, 0.3262, 0.3355], ["O", 0.6585, 0.7503, 0.1451], ["O", 0.3802, 0.416, 0.8862], ["Tm", 0.2771, 0.1057, 0.5095], ["O", 0.8687, 0.8819, 0.0644], ["O", 0.0473, 0.0387, 0.9924], ["Si", 0.3025, 0.38, 0.9985], ["O", 0.1172, 0.8957, 0.2037], ["Tm", 0.843, 0.8035, 0.237], ["Si", 0.5704, 0.1199, 0.5097], ["O", 0.2866, 0.6357, 0.9427], ["O", 0.6825, 0.9173, 0.7963], ["O", 0.3676, 0.6208, 0.4327], ["O", 0.5612, 0.0796, 0.6442], ["Tm", 0.8503, 0.0802, 0.3448], ["O", 0.6926, 0.3882, 0.3579], ["Tm", 0.0258, 0.8672, 0.9492], ["O", 0.7982, 0.8456, 0.5909], ["Si", 0.9916, 0.1493, 0.6059], ["O", 0.9027, 0.1122, 0.507], ["Si", 0.568, 0.5859, 0.7207], ["Si", 0.4354, 0.3705, 0.7655], ["O", 0.3246, 0.2439, 0.0153], ["O", 0.7217, 0.3479, 0.136], ["O", 0.0984, 0.3321, 0.3541], ["O", 0.4961, 0.0314, 0.8573], ["Si", 0.0437, 0.3889, 0.0335], ["Si", 0.3298, 0.1773, 0.137], ["O", 0.8944, 0.8965, 0.3857], ["O", 0.6858, 0.0558, 0.4703], ["O", 0.2946, 0.4497, 0.3298], ["O", 0.548, 0.4522, 0.7517], ["O", 0.8584, 0.6199, 0.8279], ["Si", 0.748, 0.3066, 0.2626], ["O", 0.0182, 0.8747, 0.5799], ["O", 0.4647, 0.0786, 0.4338], ["O", 0.2259, 0.8498, 0.9777], ["O", 0.5449, 0.6064, 0.2965], ["O", 0.3496, 0.3836, 0.6629], ["O", 0.8579, 0.111, 0.0965], ["O", 0.8876, 0.3039, 0.2881], ["O", 0.3953, 0.8225, 0.7573], ["O", 0.0164, 0.2553, 0.0451], ["O", 0.4995, 0.8055, 0.5467], ["O", 0.448, 0.6245, 0.6562], ["Si", 0.8209, 0.3085, 0.6796], ["Si", 0.4678, 0.1105, 0.7442], ["Si", 0.6504, 0.3735, 0.4887], ["O", 0.7439, 0.4837, 0.961], ["O", 0.8282, 0.4016, 0.7779], ["O", 0.5045, 0.9044, 0.1984], ["O", 0.1223, 0.1336, 0.5834], ["O", 0.9239, 0.8513, 0.7916], ["O", 0.2551, 0.2587, 0.22], ["Si", 0.6046, 0.9529, 0.9035], ["Tm", 0.5835, 0.6662, 0.4752], ["Si", 0.4077, 0.7615, 0.6381], ["Tm", 0.3797, 0.4424, 0.5013], ["O", 0.5448, 0.8521, 0.9757], ["O", 0.3502, 0.4651, 0.0926], ["O", 0.7477, 0.966, 0.2192], ["O", 0.2275, 0.6968, 0.1598], ["O", 0.67, 0.629, 0.6374], ["O", 0.953, 0.2749, 0.6478], ["O", 0.1279, 0.9226, 0.7777], ["O", 0.0375, 0.0973, 0.2136], ["O", 0.0689, 0.7061, 0.0119], ["O", 0.5638, 0.5092, 0.0831], ["Si", 0.7877, 0.9928, 0.0862], ["Si", 0.8517, 0.4941, 0.8759], ["Si", 0.5333, 0.8096, 0.108], ["Tm", 0.378, 0.5786, 0.2245], ["O", 0.2518, 0.0616, 0.1356], ["O", 0.5733, 0.2587, 0.505], ["O", 0.0307, 0.4367, 0.1641], ["O", 0.9637, 0.5073, 0.3644], ["O", 0.231, 0.7837, 0.3601], ["O", 0.4794, 0.2412, 0.7811], ["O", 0.2056, 0.0419, 0.3595], ["Si", 0.6618, 0.6449, 0.2388], ["Si", 0.0101, 0.9225, 0.7101], ["O", 0.1412, 0.6139, 0.4627], ["O", 0.7066, 0.1782, 0.2817], ["Si", 0.16, 0.0271, 0.2339], ["Tm", 0.7634, 0.7469, 0.7555], ["Tm", 0.558, 0.0537, 0.2711], ["Tm", 0.4579, 0.589, 0.9577], ["O", 0.0304, 0.7087, 0.2859], ["O", 0.4461, 0.705, 0.1015], ["O", 0.684, 0.016, 0.9993], ["O", 0.7264, 0.7069, 0.3461]]}, "structure_after_r2scan": {"lattice_angstrom": [[11.553, 0.028, 0.195], [0.028, 11.908, 0.178], [0.195, 0.178, 11.768]], "sites_fractional": [["Tm", 0.7562, 0.0302, 0.6497], ["Si", 0.1598, 0.7636, 0.2485], ["Si", 0.9985, 0.1236, 0.0807], ["Si", 0.992, 0.3962, 0.2938], ["Si", 0.9135, 0.8321, 0.5112], ["O", 0.5651, 0.4774, 0.5081], ["O", 0.7505, 0.5611, 0.1695], ["O", 0.7512, 0.1917, 0.7134], ["Si", 0.6838, 0.4728, 0.0878], ["O", 0.5903, 0.6666, 0.8358], ["O", 0.9301, 0.6976, 0.4858], ["O", 0.295, 0.2653, 0.4498], ["Si", 0.2579, 0.6803, 0.4647], ["O", 0.9473, 0.0443, 0.7022], ["O", 0.3443, 0.0894, 0.705], ["O", 0.1591, 0.4032, 0.9741], ["O", 0.4586, 0.1512, 0.172], ["O", 0.2718, 0.7487, 0.579], ["O", 0.9397, 0.4441, 0.9593], ["Si", 0.2068, 0.7145, 0.0113], ["O", 0.7629, 0.3659, 0.5694], ["Tm", 0.2993, 0.9471, 0.8377], ["Si", 0.0145, 0.6214, 0.4078], ["Si", 0.2358, 0.3206, 0.3376], ["O", 0.6587, 0.7559, 0.133], ["O", 0.3764, 0.4158, 0.8868], ["Tm", 0.2793, 0.0943, 0.5087], ["O", 0.8723, 0.8874, 0.0653], ["O", 0.0558, 0.0419, 0.9927], ["Si", 0.2932, 0.3796, 0.9984], ["O", 0.1197, 0.888, 0.209], ["Tm", 0.8636, 0.8103, 0.2399], ["Si", 0.5718, 0.1252, 0.5063], ["O", 0.2896, 0.6386, 0.936], ["O", 0.6853, 0.9233, 0.8001], ["O", 0.3721, 0.6046, 0.4413], ["O", 0.561, 0.0865, 0.6421], ["Tm", 0.8524, 0.0828, 0.3475], ["O", 0.6919, 0.3877, 0.3558], ["Tm", 0.0305, 0.8711, 0.9489], ["O", 0.802, 0.8513, 0.5945], ["Si", 0.991, 0.1479, 0.6081], ["O", 0.9035, 0.116, 0.5091], ["Si", 0.5706, 0.5999, 0.7209], ["Si", 0.4371, 0.3797, 0.7659], ["O", 0.3183, 0.2453, 0.0181], ["O", 0.7245, 0.3503, 0.1356], ["O", 0.0967, 0.3345, 0.3575], ["O", 0.499, 0.0449, 0.8583], ["Si", 0.0346, 0.3876, 0.0374], ["Si", 0.3291, 0.1742, 0.138], ["O", 0.9029, 0.9001, 0.3884], ["O", 0.6904, 0.0613, 0.4702], ["O", 0.3023, 0.4392, 0.3276], ["O", 0.5458, 0.4689, 0.7602], ["O", 0.8546, 0.6117, 0.824], ["Si", 0.7475, 0.3052, 0.262], ["O", 0.0258, 0.873, 0.5803], ["O", 0.4678, 0.0818, 0.4325], ["O", 0.228, 0.8482, 0.9765], ["O", 0.5507, 0.6164, 0.2948], ["O", 0.3521, 0.3933, 0.6643], ["O", 0.8575, 0.1109, 0.0925], ["O", 0.8876, 0.302, 0.2911], ["O", 0.392, 0.8435, 0.7368], ["O", 0.0196, 0.2543, 0.0591], ["O", 0.4902, 0.8084, 0.5254], ["O", 0.4511, 0.6395, 0.6592], ["Si", 0.8198, 0.305, 0.6835], ["Si", 0.4701, 0.1244, 0.7448], ["Si", 0.6545, 0.3745, 0.4894], ["O", 0.7201, 0.4849, 0.956], ["O", 0.821, 0.3967, 0.7798], ["O", 0.4974, 0.8985, 0.1978], ["O", 0.124, 0.1302, 0.5856], ["O", 0.9286, 0.8457, 0.7946], ["O", 0.2538, 0.2495, 0.2263], ["Si", 0.6036, 0.9612, 0.9056], ["Tm", 0.5791, 0.6644, 0.4718], ["Si", 0.4023, 0.7689, 0.628], ["Tm", 0.3876, 0.4243, 0.4958], ["O", 0.532, 0.8628, 0.9731], ["O", 0.3356, 0.4643, 0.0897], ["O", 0.7485, 0.9668, 0.2236], ["O", 0.2307, 0.6908, 0.1553], ["O", 0.6748, 0.6389, 0.6336], ["O", 0.9548, 0.271, 0.6526], ["O", 0.1315, 0.9276, 0.7762], ["O", 0.0329, 0.086, 0.2167], ["O", 0.0673, 0.7086, 0.014], ["O", 0.5486, 0.5002, 0.0994], ["Si", 0.7872, 0.9942, 0.0887], ["Si", 0.8388, 0.4883, 0.8758], ["Si", 0.5278, 0.8094, 0.1036], ["Tm", 0.3899, 0.5672, 0.2183], ["O", 0.2525, 0.0585, 0.1374], ["O", 0.5683, 0.2637, 0.5032], ["O", 0.0268, 0.4392, 0.1656], ["O", 0.9575, 0.5061, 0.3691], ["O", 0.2418, 0.7666, 0.3561], ["O", 0.4884, 0.2531, 0.7763], ["O", 0.2041, 0.0309, 0.3619], ["Si", 0.669, 0.6546, 0.2303], ["Si", 0.0134, 0.9201, 0.7094], ["O", 0.1392, 0.6036, 0.4653], ["O", 0.7044, 0.1788, 0.2811], ["Si", 0.1593, 0.0184, 0.2375], ["Tm", 0.7655, 0.7487, 0.7591], ["Tm", 0.5592, 0.0451, 0.2669], ["Tm", 0.459, 0.5815, 0.9543], ["O", 0.0343, 0.7029, 0.2892], ["O", 0.4477, 0.7007, 0.0941], ["O", 0.6806, 0.0157, 0.0051], ["O", 0.7389, 0.7101, 0.333]]}, "run_times": ["r²SCAN and HSE06 on the channel's crystal in our DFT code (4 atoms): 11 s on 16 vCPUs (Intel Xeon).", "melt, quench and vibrations of the glass with PET-MAD, 6 runs (114 atoms): 1,681 to 2,098 s each on 4 vCPUs (AMD EPYC, Intel Xeon).", "r²SCAN relaxation of the glass in our DFT code, 6 runs (114 atoms): 259 to 914 s each on 16 vCPUs (AMD EPYC, Intel Xeon).", "levels of the glass in our DFT code, once with HSE06 and twice with dielectric-dependent PBE0, 6 runs (114 atoms): 216 to 539 s each on 16 vCPUs (AMD EPYC, Intel Xeon).", "melt and quench of the insulator on the channel with PET-MAD, 10 runs (291 atoms): 1,097 to 1,828 s each on 16 vCPUs (AMD EPYC, Intel Xeon).", "r²SCAN relaxation of the stack in our DFT code, 10 runs (381 atoms): 463 to 1,417 s each on 16 vCPUs (AMD EPYC, Intel Xeon)."]}